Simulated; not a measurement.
{"formula": "Sc2Pt3", "space_group": "Fdd2", "property": "electric field gradients and quadrupole couplings", "method": {"name": "r²SCAN", "program": "dft", "known_error": "These runs use's own PAW data, which differ from the ground state's."}, "notes": ["The gradients are for atoms at rest. Vzz is the tensor's principal value of largest size. A coupling is the size of eQVzz/h, for the isotope's tabulated quadrupole moment Q (Stone, IAEA, INDC(NDS)-0833, 2021). A site's number counts its element's sites in the structure's order.", "Spin–orbit coupling is left out, which can move the gradients at and beside Pt. In our tests it moved some heavy elements' by next to nothing, and Bi's in Bi₂Se₃ by over half."], "caution": "Some of these results are doubtful; see the notes after them.", "values": {"sites": {"Sc": {"Vzz_1e21_V_per_m2": -1.42, "asymmetry": 0.47, "isotope": "45Sc", "quadrupole_coupling_size_MHz": 7.55, "highest_NQR_line_MHz": 1.58}, "Pt1": {"Vzz_1e21_V_per_m2": 22.6, "asymmetry": 0.48, "Vzz_axis": "at 74° to its shortest bond (to Sc)"}, "Pt2": {"Vzz_1e21_V_per_m2": -28.1, "asymmetry": 0.3, "Vzz_axis": "towards a neighbouring Pt"}}}, "structure": {"cell": {"a": 9.57, "b": 13.563, "c": 5.363}, "sites": [["Sc", "16b", 0.0569, 0.1968, 0], ["Pt", "8a", 0, 0, 0.0911], ["Pt", "16b", 0.0462, 0.1155, 0.5119]], "relaxed_in": "r²SCAN", "starting_structure": "a calculated one from the Alexandria database"}, "ground_state": {"method": "r²SCAN", "program": "dft", "energy_above_hull_meV_per_atom": 70, "magnetic_order": "none"}, "notes_on_the_results": {"notes": ["By Löwdin's projections in the DFT code, Pt1's d orbitals hold 9.08 electrons, and dxy + dx²−y² − (dxz + dyz)/2 − dz² is −0.01, with z along the axis of Vzz; Pt2's d orbitals hold 9.06 electrons, and dxy + dx²−y² − (dxz + dyz)/2 − dz² is +0.06, with z along the axis of Vzz. These counts move charge from anions to cations, so they compare only between sites with like neighbours, and to about 0.03 electron. A positive imbalance makes Vzz more positive, but uneven p orbitals, which aren't counted, often outweigh it.", "The gradient at Pt1 and Pt2 is what is left of large parts that cancel.", "At Sc, a coarser mesh of k-points may change the gradient by up to a quarter, or by 0.04 × 10²¹ V/m² where it is small.", "We haven't compared a gradient at Pt1 and Pt2 with measurement, so the known error doesn't cover it."]}, "run_times": {"this_property": ["r²SCAN single point with electric field gradients (10 atoms, 2,592 k-points): 1.8 min on 16 vCPUs (Intel Xeon).", "r²SCAN single point with electric field gradients on a coarser k-mesh as a check (10 atoms, 1,152 k-points): 3.3 min on 4 vCPUs (Intel Xeon).", "r²SCAN single point (10 atoms, 600 k-points): 87 s on 4 vCPUs (Intel Xeon).", "Together these used 48 vCPU-minutes."]}}